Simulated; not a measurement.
{"formula": "Sc6Cu2In", "space_group": "Immm", "property": "a calculation that gave no result", "of": {"calculation": "magnetocrystalline anisotropy", "settings": {"functional": "r2SCAN", "self-consistent": false}}, "method": {"name": "magnetocrystalline anisotropy, for the crystal as relaxed in r²SCAN", "program": "dft"}, "caution": "The crystal's structure or ground state is in some doubt; see the notes after the results.", "structure": {"cell": {"a": 8.988, "b": 8.943, "c": 9.497}, "sites": [["Sc", "8l", 0, 0.2068, 0.1812], ["Sc", "8m", 0.2889, 0, 0.2345], ["Sc", "8n", 0.3122, 0.2883, 0], ["Cu", "4e", 0.1395, 0, 0], ["Cu", "4i", 0, 0, 0.3736], ["In", "2b", 0, 0.5, 0.5], ["In", "2d", 0.5, 0, 0.5]], "relaxed_in": "r²SCAN", "starting_structure": "a calculated one from the Alexandria database"}, "ground_state": {"method": "r²SCAN", "program": "dft", "energy_above_hull_meV_per_atom": 33, "magnetic_order": "ferromagnetic", "kind_of_order_is_decided_in_this_method": false}, "notes_on_the_results": {"notes": ["The anisotropy is not settled, since the spins' response to spin–orbit coupling could not be solved.", "The remaining notes are on the crystal's structure and ground state.", "The magnetic order is undecided, since the lowest states are too close to rank with confidence. DFT often gives a metal weak moments that the real one lacks, so this one's may not be real."]}, "run_times": {"this_calculation": ["r²SCAN single point with force-theorem magnetic anisotropy, stopped by an error (18 atoms, 108 k-points, spin-polarised): 57 s on 16 vCPUs (AMD EPYC)."]}}